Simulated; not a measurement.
{"formula": "La2PdGa8", "space_group": "P4/mmm", "property": "orbital make-up of the electronic states", "method": {"name": "r²SCAN, with Löwdin's projections of the states", "program": "our DFT code", "known_error": "In our tests on 61 crystals, our DFT code and VASP agreed within 0.05 eV on a centre and 1 point on a share nine times in ten, but another choice of orbitals often changes a share by 10 to 60% of itself, and typically moves a centre by 0.1 eV, or by 0.3 for an early metal's d and 0.7 for a metal's p."}, "notes": ["Our DFT code projects the states on free atoms' orbitals, made orthogonal by Löwdin's method, and our own script averages over energy, so counts and shares are approximate.", "A shell's centre is the mean energy of the middle 80% of its filled states, over all its element's atoms, and its marks are the means around their 10% and 90% points. Its count includes its share of the bonds, so a formally empty shell has one too.", "Energies are from the Fermi level, and states are counted down to −12 eV, or −17 for La 5d, Ga 4s and Ga 4p. A shell may have gaps between its marks, so its centre is a mean and needn't be a level. Weight in a distant band can pull a mark far out, and the centre too.", "Densities of states are of both spins, and are converged to about 5%, except beside narrow peaks and in dips. Those at the Fermi level are averaged over about 0.1 eV, so beside a steep edge they take in its tail.", "The rest of the states lies in shells that aren't named, such as most elements' outer s, or in no orbital, as between the atoms. Most metals' empty p shells aren't projected on, so their neighbours' counts and shares take in part of that weight.", "The d shell of La is wide enough to take in part of the neighbours' states, so its weight in the filled states and at the Fermi level can be too high.", "The f shell of La is empty in the free atom, so its count is mixed in from other states, and its weight in the filled states and at the Fermi level depends much on the projection."], "values": {"filled_shells": {"La 5d": {"electrons_per_atom": 2.6, "centre_eV": -2.68, "lower_mark_eV": -6.6, "upper_mark_eV": -0.5}, "La 4f": {"electrons_per_atom": 0.2, "centre_eV": -1.46, "lower_mark_eV": -4.7, "upper_mark_eV": -0.2}, "Pd 4d": {"electrons_per_atom": 9.2, "centre_eV": -4.16, "lower_mark_eV": -5.9, "upper_mark_eV": -2.6}, "Ga 4s": {"electrons_per_atom": 1.2, "centre_eV": -5.97, "lower_mark_eV": -8.7, "upper_mark_eV": -2.5}, "Ga 4p": {"electrons_per_atom": 1.8, "centre_eV": -3.13, "lower_mark_eV": -9.2, "upper_mark_eV": -0.7}}, "states_at_the_fermi_level_per_eV_per_atom": 0.39, "mean_states_per_eV_per_atom_in_ranges_from_the_fermi_level": {"−1.5 to 0 eV": 0.48, "−0.3 to 0 eV": 0.38, "0 to 0.3 eV": 0.41, "0 to 1.5 eV": 0.42}, "shares_at_the_fermi_level_percent": {"Ga 4p": 52, "La 5d": 23, "Ga 4s": 11, "La 4f": 6, "Pd 4d": 5, "the rest": 3}, "states_at_the_fermi_level_per_eV_per_atom_of_its_element": {"La 5d": 0.48, "La 4f": 0.12, "Pd 4d": 0.2, "Ga 4s": 0.06, "Ga 4p": 0.28}}, "structure": {"cell": {"a": 4.438, "c": 11.509}, "sites": [["La", "2g", 0, 0, 0.3056], ["Pd", "1a", 0, 0, 0], ["Ga", "2e", 0, 0.5, 0.5], ["Ga", "2h", 0.5, 0.5, 0.2899], ["Ga", "4i", 0, 0.5, 0.1172]], "relaxed_in": "r²SCAN", "starting_structure": "a calculated one from the Open Quantum Materials Database"}, "ground_state": {"method": "r²SCAN", "program": "our DFT code", "energy_above_hull_meV_per_atom": 156, "magnetic_order": "none"}, "notes_on_the_results": {"notes": ["Within 1.5 eV of the Fermi level the density of states, per eV and atom and averaged over about 0.1 eV, is highest (0.86) at −1.45 eV. It stays above half of that from −1.88 to −1.02 eV, which reaches beyond those 1.5 eV. Within 1.5 eV of the Fermi level it is lowest (0.26) at the upper end of that range."]}, "run_times": {"this_property": ["Our DFT code, r²SCAN single point with density of states (11 atoms, 192 k-points, 1,350-point k-mesh for the density of states): 22 s on 16 vCPUs (Intel Xeon)."]}}